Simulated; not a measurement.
{"formula": "ZnWN2", "space_group": "P6_3/mmc", "property": "large polarons", "method": {"name": "r²SCAN, by Fröhlich's model and Feynman's solution of it, from the band masses, the Born charges and the vibrations at Γ", "program": "dft", "known_error": "In our tests on six simple semiconductors and halides, the electrons' coupling lay within 20% of the value that follows from measurements in five (listed by Devreese, arXiv:cond-mat/0004497) and was half of it in CuCl (whose measured phonon we took from memory), and holes, edges of d or f bands and compounds of Pb, Bi or Po weren't tested."}, "notes": ["Spin–orbit coupling is left out. Where an edge is made of the levels of W, other than s levels, it can change that carrier's mass severalfold, and the other values change with the mass.", "Masses are in electron masses, at the polar phonons' energy from each band edge, and α is the Fröhlich coupling. The model leaves out short-range forces, which can trap a carrier whatever its α.", "Here k is in the reciprocal vectors of the cell that is given."], "caution": "Some of these results are doubtful; see the notes after them.", "values": {"electron_frohlich_coupling": 0.765, "electron_polaron_binding_meV": 24, "electron_polaron_mass_m_e": 0.53, "hole_frohlich_coupling": 0.9, "hole_polaron_binding_meV": 29, "hole_polaron_mass_m_e": 0.76, "mean_longitudinal_polar_phonon_meV": 31}, "structure": {"cell": {"a": 2.904, "c": 10.768}, "sites": [["Zn", "2a", 0, 0, 0], ["W", "2c", "1/3", "2/3", 0.25], ["N", "4f", "1/3", "2/3", 0.6294]], "relaxed_in": "r²SCAN", "starting_structure": "a calculated one from the Open Quantum Materials Database"}, "ground_state": {"method": "r²SCAN", "program": "dft", "energy_above_hull_meV_per_atom": 35, "magnetic_order": "none"}, "notes_on_the_results": {"notes": ["ε∞ is 11.94 and ε₀ is 29.9, and 1/ε∞ − 1/ε₀, as a mean over directions, is 0.0502. The longitudinal polar modes that screen most lie between 14 and 84 meV. One mean stands for them only roughly.", "Electrons, at a point near k = (0.15, 0.15, 0): the conductivity mass is 0.46, and α uses ⟨√m⟩² = 0.47. Summed over the polar modes, α is 0.77, and with a mean phonon of 31 meV the length √(ħ/2mω) is 16.2 Å. The polaron is bound by 24.0 meV, and its mass is 0.53.", "Holes, at Γ: the conductivity mass is 0.65, and α uses ⟨√m⟩² = 0.65. Summed over the polar modes, α is 0.90, and with a mean phonon of 32 meV the length √(ħ/2mω) is 13.6 Å. The polaron is bound by 28.7 meV, and its mass is 0.76.", "With so narrow a calculated gap, ε∞ and a light band's mass can be far off, and the polarons' values with them.", "The remaining notes are on the crystal's structure and ground state.", "Another structure of this formula, one built by analogy with a form of ZnMoN₂, in space group P6_3mc, lies 24 meV per atom below the crystal.", "In r²SCAN, a gap as narrow as this crystal's is often half the real one, or less."]}, "run_times": {"this_property": ["r²SCAN DFPT Γ-point phonons, permittivity and Born charges with their ground state (8 atoms, 243 k-points, further k-points of its own for the field's response): 15 s on 16 vCPUs (AMD EPYC).", "r²SCAN single point with band energies, 3 runs (8 atoms, 363 k-points): from 6 s (bands at 1 k-point) to 10 s (bands at 99 k-points) on 4 vCPUs (AMD EPYC), summing to 23 s.", "Together these used 5.5 vCPU-minutes."]}}